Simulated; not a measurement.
{"formula": "AuCr2Te4", "space_group": "Fd-3m", "property": "magnetic moments under pressure", "method": {"name": "r²SCAN+rVV10, from cells of slightly less and more volume with the shape and atoms relaxed, at 0 K", "program": "dft", "known_error": "In our tests of r²SCAN on three strongly magnetic metals, the net moment's fall with pressure was within 12% of the measured one in two of them, but three times too small in YFe₂, and in 29 crystals whose d ln m/d ln V was 1 or more, another meta-GGA found no magnetic order in half, and typically differed by a factor of two in the rest."}, "notes": ["The values leave out spin–orbit coupling.", "The remaining notes are on the crystal's structure and ground state.", "r²SCAN+rVV10 can give a metal moments that are too large, or that the real one lacks, and can choose the wrong order."], "structure": {"origin_choice": 2, "cell": {"a": 11.365}, "sites": [["Au", "8a", 0.125, 0.125, 0.125], ["Cr", "16d", 0.5, 0.5, 0.5], ["Te", "32e", 0.261, 0.261, 0.261]], "relaxed_in": "r²SCAN+rVV10", "starting_structure": "a guess, made by putting other elements into another crystal's structure, and relaxing or resizing it with learned potentials"}, "values": {"log_moment_slope_with_log_volume": 0.68, "hydrostatic_bulk_modulus_GPa": 66.6}, "ground_state": {"method": "r²SCAN+rVV10", "program": "dft", "energy_above_hull_meV_per_atom": 0, "magnetic_order": "ferromagnetic"}, "notes_on_the_results": {"notes": ["With 2% less and more volume (steps of 0.02 in ln V), and the shape and atoms relaxed, in the same magnetic order, the pressure changes by +1.40 and −1.27 GPa, which is a bulk modulus of 66.6 GPa.", "The integral of the spin density's size, which is 1.13 μB per atom, changes by −1.33% when squeezed and by +1.38% when stretched, so d ln m/d ln V is 0.68. The net moment changes by −0.003 and +0.001 μB per formula unit."]}, "run_times": {"this_property": ["r²SCAN+rVV10 relaxation in a fixed cell, 3 runs (14 atoms, 6×6×6 k-mesh, spin-polarised, 3 steps): 26 to 35 s each on 16 vCPUs (Intel Xeon), summing to 94 s."]}}